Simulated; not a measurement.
{"series": "X–H + H′₂ → X–H′ + HH′ (X is the site's own atom), at the dangling bond that H196 leaves in a stack of amorphous HfO₂ on monolayer MoS₂, and in stacks of the same bonding, by the sheet's metal", "what_changes": "the sheet's metal", "about": "These values are gathered from the members' own records, and the series may have further members that aren't given here. A pair of members is compared in the methods that have both. The methods disagree on it if two put it in opposite orders, each by more than any stated margin, and it's otherwise too close to tell if one is within that margin. Signs are counted likewise. A percentage is null where the mean size is within the margin. Agreement between methods doesn't show that they're right.", "quantities": [{"quantity": "the barrier from the start, in eV", "methods_and_checks": ["Plane-wave PAW DFT, with waves that fade out about a cutoff of 510 eV and end at 561, the one k-point (¼, ¼, ¼) and 0.01 eV of Gaussian smearing. A learned potential proposed each route, and r²SCAN and HSE06 each relaxed its ends and its elastic band, unless a member's note says otherwise. The other hybrids are single points on HSE06's path, and the other functionals on r²SCAN's. Each member has its own lowest route, so the partner atoms can differ, as well as what the series changes. A route has a start and an end. Each is this route's own local minimum, with the reactants or the products side by side, and their lowest form can lie well under it. In this stack r²SCAN has rVV10 and HSE06 has D3(BJ), and the others have no dispersion. Against 10 measured activation energies of H₂'s reaction with dangling bonds and of the H's loss, with zero-point terms, HSE06 was 0.35 eV off on average (16% of their size). That missed our marks, but beat predicting no change between like cases. The others' mean misses were: HISS 0.36 eV (17%), r²SCAN 0.39 eV (18%). At the Si and Ge of a channel, its barriers counted from H₂ in the gas were on average 0.33 eV too low (21%), and its energies to free an H atom 0.48 eV too high (18%). Some of the measured barriers count from H₂ dissolved in the oxide, which could move that first error by 0.1 eV (6%) either way. Those are all in Si, SiGe, SiC or SiO₂, and no other material's, passivant's or step's energy was checked."], "members": [{"member": "Mo: a dangling bond on O, backed by three Hf, with monolayer MoS₂", "note": "In HSE06 the path passes a well of at least 0.25 eV, so it is more than one step, and only one of its tops was climbed. In r²SCAN the path passes a well of at least 0.26 eV, so it is more than one step, and only one of its tops was climbed.", "HSE06": 1.0, "HISS": 1.11, "r²SCAN": 0.99, "RPBE": 0.96}, {"member": "W: a dangling bond on O, backed by three Hf, with monolayer WS₂", "note": "In r²SCAN the path passes a well of at least 0.22 eV, so it is more than one step, and only one of its tops was climbed.", "HSE06": 1.01, "HISS": 1.12, "r²SCAN": 1.0, "RPBE": 0.98}], "agreement": {"margin": 0.05, "all methods": {"on_each_member's_sign": {"agree": 2, "disagree": 0}, "on_each_pair's_order": {"agree": 0, "disagree": 0, "too_close_to_tell": 1}}, "HISS against HSE06": {"on_each_member's_sign": {"agree": 2, "disagree": 0}, "on_each_pair's_order": {"agree": 0, "disagree": 0, "too_close_to_tell": 1}, "mean_difference": 0.11, "mean_absolute_difference_as_percent_of_the_mean_size": 10.9, "mean_absolute_difference_in_changes_between_members_as_percent_of_their_mean_size": null}, "r²SCAN against HSE06": {"on_each_member's_sign": {"agree": 2, "disagree": 0}, "on_each_pair's_order": {"agree": 0, "disagree": 0, "too_close_to_tell": 1}, "mean_difference": -0.01, "mean_absolute_difference_as_percent_of_the_mean_size": 1.0, "mean_absolute_difference_in_changes_between_members_as_percent_of_their_mean_size": null}, "RPBE against HSE06": {"on_each_member's_sign": {"agree": 2, "disagree": 0}, "on_each_pair's_order": {"agree": 0, "disagree": 0, "too_close_to_tell": 1}, "mean_difference": -0.035, "mean_absolute_difference_as_percent_of_the_mean_size": 3.5, "mean_absolute_difference_in_changes_between_members_as_percent_of_their_mean_size": null}}}, {"quantity": "the reverse barrier, in eV", "methods_and_checks": ["Plane-wave PAW DFT, with waves that fade out about a cutoff of 510 eV and end at 561, the one k-point (¼, ¼, ¼) and 0.01 eV of Gaussian smearing. A learned potential proposed each route, and r²SCAN and HSE06 each relaxed its ends and its elastic band, unless a member's note says otherwise. The other hybrids are single points on HSE06's path, and the other functionals on r²SCAN's. Each member has its own lowest route, so the partner atoms can differ, as well as what the series changes. A route has a start and an end. Each is this route's own local minimum, with the reactants or the products side by side, and their lowest form can lie well under it. In this stack r²SCAN has rVV10 and HSE06 has D3(BJ), and the others have no dispersion. Against 10 measured activation energies of H₂'s reaction with dangling bonds and of the H's loss, with zero-point terms, HSE06 was 0.35 eV off on average (16% of their size). That missed our marks, but beat predicting no change between like cases. The others' mean misses were: HISS 0.36 eV (17%), r²SCAN 0.39 eV (18%). At the Si and Ge of a channel, its barriers counted from H₂ in the gas were on average 0.33 eV too low (21%), and its energies to free an H atom 0.48 eV too high (18%). Some of the measured barriers count from H₂ dissolved in the oxide, which could move that first error by 0.1 eV (6%) either way. Those are all in Si, SiGe, SiC or SiO₂, and no other material's, passivant's or step's energy was checked."], "members": [{"member": "Mo: a dangling bond on O, backed by three Hf, with monolayer MoS₂", "note": "In HSE06 the path passes a well of at least 0.25 eV, so it is more than one step, and only one of its tops was climbed. In r²SCAN the path passes a well of at least 0.26 eV, so it is more than one step, and only one of its tops was climbed.", "HSE06": 1.0, "HISS": 1.11, "r²SCAN": 0.99, "RPBE": 0.96}, {"member": "W: a dangling bond on O, backed by three Hf, with monolayer WS₂", "note": "In r²SCAN the path passes a well of at least 0.22 eV, so it is more than one step, and only one of its tops was climbed.", "HSE06": 1.01, "HISS": 1.12, "r²SCAN": 1.0, "RPBE": 0.97}], "agreement": {"margin": 0.05, "all methods": {"on_each_member's_sign": {"agree": 2, "disagree": 0}, "on_each_pair's_order": {"agree": 0, "disagree": 0, "too_close_to_tell": 1}}, "HISS against HSE06": {"on_each_member's_sign": {"agree": 2, "disagree": 0}, "on_each_pair's_order": {"agree": 0, "disagree": 0, "too_close_to_tell": 1}, "mean_difference": 0.11, "mean_absolute_difference_as_percent_of_the_mean_size": 10.9, "mean_absolute_difference_in_changes_between_members_as_percent_of_their_mean_size": null}, "r²SCAN against HSE06": {"on_each_member's_sign": {"agree": 2, "disagree": 0}, "on_each_pair's_order": {"agree": 0, "disagree": 0, "too_close_to_tell": 1}, "mean_difference": -0.01, "mean_absolute_difference_as_percent_of_the_mean_size": 1.0, "mean_absolute_difference_in_changes_between_members_as_percent_of_their_mean_size": null}, "RPBE against HSE06": {"on_each_member's_sign": {"agree": 2, "disagree": 0}, "on_each_pair's_order": {"agree": 0, "disagree": 0, "too_close_to_tell": 1}, "mean_difference": -0.04, "mean_absolute_difference_as_percent_of_the_mean_size": 4.0, "mean_absolute_difference_in_changes_between_members_as_percent_of_their_mean_size": null}}}, {"quantity": "the reaction energy, in eV", "methods_and_checks": ["Plane-wave PAW DFT, with waves that fade out about a cutoff of 510 eV and end at 561, the one k-point (¼, ¼, ¼) and 0.01 eV of Gaussian smearing. A learned potential proposed each route, and r²SCAN and HSE06 each relaxed its ends and its elastic band, unless a member's note says otherwise. The other hybrids are single points on HSE06's path, and the other functionals on r²SCAN's. Each member has its own lowest route, so the partner atoms can differ, as well as what the series changes. A route has a start and an end. Each is this route's own local minimum, with the reactants or the products side by side, and their lowest form can lie well under it. In this stack r²SCAN has rVV10 and HSE06 has D3(BJ), and the others have no dispersion. Against 10 measured activation energies of H₂'s reaction with dangling bonds and of the H's loss, with zero-point terms, HSE06 was 0.35 eV off on average (16% of their size). That missed our marks, but beat predicting no change between like cases. The others' mean misses were: HISS 0.36 eV (17%), r²SCAN 0.39 eV (18%). At the Si and Ge of a channel, its barriers counted from H₂ in the gas were on average 0.33 eV too low (21%), and its energies to free an H atom 0.48 eV too high (18%). Some of the measured barriers count from H₂ dissolved in the oxide, which could move that first error by 0.1 eV (6%) either way. Those are all in Si, SiGe, SiC or SiO₂, and no other material's, passivant's or step's energy was checked."], "members": [{"member": "Mo: a dangling bond on O, backed by three Hf, with monolayer MoS₂", "note": "In HSE06 the path passes a well of at least 0.25 eV, so it is more than one step, and only one of its tops was climbed. In r²SCAN the path passes a well of at least 0.26 eV, so it is more than one step, and only one of its tops was climbed.", "HSE06": 0.0, "HISS": 0.0, "r²SCAN": 0.0, "RPBE": 0.0}, {"member": "W: a dangling bond on O, backed by three Hf, with monolayer WS₂", "note": "In r²SCAN the path passes a well of at least 0.22 eV, so it is more than one step, and only one of its tops was climbed.", "HSE06": 0.0, "HISS": 0.0, "r²SCAN": 0.0, "RPBE": 0.0}], "agreement": {"margin": 0.05, "all methods": {"on_each_member's_sign": {"agree": 0, "disagree": 0, "too_close_to_tell": 2}, "on_each_pair's_order": {"agree": 0, "disagree": 0, "too_close_to_tell": 1}}, "HISS against HSE06": {"on_each_member's_sign": {"agree": 0, "disagree": 0, "too_close_to_tell": 2}, "on_each_pair's_order": {"agree": 0, "disagree": 0, "too_close_to_tell": 1}, "mean_difference": 0.0, "mean_absolute_difference_as_percent_of_the_mean_size": null, "mean_absolute_difference_in_changes_between_members_as_percent_of_their_mean_size": null}, "r²SCAN against HSE06": {"on_each_member's_sign": {"agree": 0, "disagree": 0, "too_close_to_tell": 2}, "on_each_pair's_order": {"agree": 0, "disagree": 0, "too_close_to_tell": 1}, "mean_difference": 0.0, "mean_absolute_difference_as_percent_of_the_mean_size": null, "mean_absolute_difference_in_changes_between_members_as_percent_of_their_mean_size": null}, "RPBE against HSE06": {"on_each_member's_sign": {"agree": 0, "disagree": 0, "too_close_to_tell": 2}, "on_each_pair's_order": {"agree": 0, "disagree": 0, "too_close_to_tell": 1}, "mean_difference": 0.0, "mean_absolute_difference_as_percent_of_the_mean_size": null, "mean_absolute_difference_in_changes_between_members_as_percent_of_their_mean_size": null}}}, {"quantity": "the top's height over the separated reactants, with the site neutral, any molecule in the gas and any carrier at the band edge of the material that each member names, in eV", "methods_and_checks": ["Plane-wave PAW DFT, with waves that fade out about a cutoff of 510 eV and end at 561, the one k-point (¼, ¼, ¼) and 0.01 eV of Gaussian smearing. A learned potential proposed each route, and r²SCAN and HSE06 each relaxed its ends and its elastic band, unless a member's note says otherwise. The other hybrids are single points on HSE06's path, and the other functionals on r²SCAN's. Each member has its own lowest route, so the partner atoms can differ, as well as what the series changes. A route has a start and an end. Each is this route's own local minimum, with the reactants or the products side by side, and their lowest form can lie well under it. In this stack r²SCAN has rVV10 and HSE06 has D3(BJ), and the others have no dispersion. Against 10 measured activation energies of H₂'s reaction with dangling bonds and of the H's loss, with zero-point terms, HSE06 was 0.35 eV off on average (16% of their size). That missed our marks, but beat predicting no change between like cases. The others' mean misses were: HISS 0.36 eV (17%), r²SCAN 0.39 eV (18%). At the Si and Ge of a channel, its barriers counted from H₂ in the gas were on average 0.33 eV too low (21%), and its energies to free an H atom 0.48 eV too high (18%). Some of the measured barriers count from H₂ dissolved in the oxide, which could move that first error by 0.1 eV (6%) either way. Those are all in Si, SiGe, SiC or SiO₂, and no other material's, passivant's or step's energy was checked."], "members": [{"member": "Mo: a dangling bond on O, backed by three Hf, with monolayer MoS₂", "note": "In HSE06 the path passes a well of at least 0.25 eV, so it is more than one step, and only one of its tops was climbed. In r²SCAN the path passes a well of at least 0.26 eV, so it is more than one step, and only one of its tops was climbed.", "HSE06": 1.22, "HISS": 1.53, "r²SCAN": 1.32, "RPBE": 1.84}, {"member": "W: a dangling bond on O, backed by three Hf, with monolayer WS₂", "note": "In r²SCAN the path passes a well of at least 0.22 eV, so it is more than one step, and only one of its tops was climbed.", "HSE06": 1.23, "HISS": 1.55, "r²SCAN": 1.33, "RPBE": 1.84}], "agreement": {"margin": 0.05, "all methods": {"on_each_member's_sign": {"agree": 2, "disagree": 0}, "on_each_pair's_order": {"agree": 0, "disagree": 0, "too_close_to_tell": 1}}, "HISS against HSE06": {"on_each_member's_sign": {"agree": 2, "disagree": 0}, "on_each_pair's_order": {"agree": 0, "disagree": 0, "too_close_to_tell": 1}, "mean_difference": 0.315, "mean_absolute_difference_as_percent_of_the_mean_size": 25.7, "mean_absolute_difference_in_changes_between_members_as_percent_of_their_mean_size": null}, "r²SCAN against HSE06": {"on_each_member's_sign": {"agree": 2, "disagree": 0}, "on_each_pair's_order": {"agree": 0, "disagree": 0, "too_close_to_tell": 1}, "mean_difference": 0.1, "mean_absolute_difference_as_percent_of_the_mean_size": 8.2, "mean_absolute_difference_in_changes_between_members_as_percent_of_their_mean_size": null}, "RPBE against HSE06": {"on_each_member's_sign": {"agree": 2, "disagree": 0}, "on_each_pair's_order": {"agree": 0, "disagree": 0, "too_close_to_tell": 1}, "mean_difference": 0.615, "mean_absolute_difference_as_percent_of_the_mean_size": 50.2, "mean_absolute_difference_in_changes_between_members_as_percent_of_their_mean_size": null}}}]}